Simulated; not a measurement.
{"formula": "Li3UN3", "space_group": "Pm-3m", "property": "band gap", "method": {"name": "HSE06, without phonons or spin–orbit coupling, but for the values that name the coupling", "program": "dft", "known_error": "In our three tests on gaps that end in an empty f level, HSE06 without spin–orbit coupling lay 0 to 1.1 eV above the measured optical gap."}, "notes": ["The change that spin–orbit coupling makes to the gap is from HSE06 made self-consistent with it.", "The remaining notes are on the crystal's structure and ground state.", "In our tests against measurement, r²SCAN bound U₂N₃ too strongly, by 0.12 to 0.15 eV per atom, though it had UN's formation energy right.", "The ground state's two gaps alone don't show whether spin–orbit coupling has inverted the bands."], "structure": {"cell": {"a": 4.359}, "sites": [["Li", "3c", 0, 0.5, 0.5], ["U", "1a", 0, 0, 0], ["N", "3d", 0.5, 0, 0]], "relaxed_in": "r²SCAN", "starting_structure": "a calculated one from the Open Quantum Materials Database"}, "values": {"band_gap_eV": 1.01, "gap_type": "direct", "valence_top_at": "R", "conduction_bottom_at": "R", "least_direct_gap_eV": 1.01, "band_gap_with_spin_orbit_eV": 1.0, "least_direct_gap_with_spin_orbit_eV": 1.0}, "ground_state": {"method": "r²SCAN", "program": "dft", "energy_above_hull_meV_per_atom": 0, "band_gap_eV": 0.31, "band_gap_with_spin_orbit_eV": 0.17, "magnetic_order": "none"}, "run_times": {"this_property": ["HSE06 single point (7 atoms, 256 k-points): 14 s on 16 vCPUs (AMD EPYC).", "HSE06+SOC single point (7 atoms, 256 k-points): 58 s on 16 vCPUs (AMD EPYC).", "Together these used 19 vCPU-minutes."]}}